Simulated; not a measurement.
{"formula": "NaSn2(PO4)3", "space_group": "R-3", "property": "elastic stiffness", "method": {"name": "r²SCAN, from the stresses under strains of about 1% with the atoms relaxed, at 0 K", "program": "dft", "known_error": "In our tests of r²SCAN on semiconductors and insulators without moments, the bulk modulus was typically 6% from the measured one (167 crystals), and the shear modulus 4%, mostly too high (57)."}, "notes": ["The constants are the independent ones, in Voigt's notation, with x along a and y in the plane of a and b.", "The first three moduli are a polycrystal's, as Hill's means of Reuss's and Voigt's bounds, and they give the sound speeds and the Debye temperature. The hydrostatic bulk modulus is a single crystal's, in the limit of zero pressure. The minimum conductivity is Cahill's estimate of what vibrations alone would carry in the same solid fully disordered, at high temperature, and isn't the crystal's.", "An elastically stable crystal can still have unstable vibrations.", "The values leave out spin–orbit coupling.", "The remaining notes are on the crystal's structure and ground state.", "The gap in r²SCAN is typically 20 to 30% too narrow, by our tests."], "structure": {"cell": {"a": 8.577, "c": 22.447}, "sites": [["Na", "3a", 0, 0, 0], ["Na", "3b", 0, 0, 0.5], ["Sn", "6c", 0, 0, 0.1451], ["Sn", "6c", 0, 0, 0.3531], ["P", "18f", 0.0011, 0.2928, 0.7498], ["O", "18f", 0.0037, 0.8032, 0.1925], ["O", "18f", 0.0131, 0.1872, 0.0862], ["O", "18f", 0.0488, 0.2179, 0.6953], ["O", "18f", 0.0569, 0.2049, 0.4113]], "relaxed_in": "r²SCAN", "starting_structure": "a calculated one from the Materials Project"}, "values": {"bulk_modulus_GPa": 61.9, "shear_modulus_GPa": 47.0, "young_modulus_GPa": 112, "poisson_ratio": 0.2, "elastically_stable": true, "elastic_constants_GPa": {"C11": 114, "C12": -0.2, "C13": 59.8, "C33": 135, "C44": 59.8, "C14": -7.4, "C15": -1.2}, "density_g_per_cm3": 3.8, "hydrostatic_bulk_modulus_GPa": 56.9, "bulk_modulus_bounds_GPa": [56.9, 66.9], "shear_modulus_bounds_GPa": [42.3, 51.6], "universal_anisotropy_index": 1.3, "bulk_over_shear_modulus": 1.32, "young_moduli_along_x_y_z_GPa": [79.2, 79.2, 72.4], "linear_compressibilities_along_x_y_z_per_TPa": [9.13, 9.13, -0.68], "longitudinal_sound_speed_km_per_s": 5.73, "transverse_sound_speed_km_per_s": 3.52, "mean_sound_speed_km_per_s": 3.88, "debye_temperature_K": 488, "minimum_lattice_thermal_conductivity_W_per_m_K": 1.3}, "ground_state": {"method": "r²SCAN", "program": "dft", "energy_above_hull_meV_per_atom": 0, "magnetic_order": "none"}, "run_times": {"this_property": ["r²SCAN relaxation in a fixed cell for the elastic constants, 5 runs (36 atoms, 50 k-points): from 13 s (2 steps) to 94 s (6 steps) on 16 vCPUs, summing to 4.1 min."]}}